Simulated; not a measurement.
{"formula": "YRu2RhC", "space_group": "P4/mmm", "property": "plasma frequency and Fermi velocity", "method": {"name": "r²SCAN", "program": "The DFT code and BoltzTraP2 26.3.1", "known_error": "In our tests on 28 metals, its plasma frequencies missed the measured ones by 13% in the median and were mostly too high, most of all in the magnets Fe and FeSn, at 1.7 and 2.6 times the measured."}, "notes": ["BoltzTraP2 interpolated the bands from 252 irreducible k-points. The sums over the Fermi surface are at 300 K, without spin–orbit coupling. The plasma frequency is Drude's, unscreened. All electrons are taken to have one mean free path λ, which isn't calculated. Correlations that make electrons heavier are left out."], "values": {"plasma_frequency_eV": 4.48, "rms_fermi_velocity_1e5_m_per_s": 5.0, "resistivity_times_mean_free_path_1e-16_ohm_m2": 13.0, "lowest_plasma_frequency_eV": 3.97, "highest_plasma_frequency_eV": 4.71, "resistivity_times_mean_free_path_along_best_axis_1e-16_ohm_m2": 11.9, "resistivity_times_mean_free_path_along_worst_axis_1e-16_ohm_m2": 15.9}, "structure": {"cell": {"a": 4.145, "c": 4.126}, "sites": [["Y", "1a", 0, 0, 0], ["Ru", "2e", 0, 0.5, 0.5], ["Rh", "1c", 0.5, 0.5, 0], ["C", "1d", 0.5, 0.5, 0.5]], "relaxed_in": "r²SCAN", "starting_structure": "a calculated one from the Alexandria database"}, "ground_state": {"method": "r²SCAN", "program": "dft", "energy_above_hull_meV_per_atom": 40, "magnetic_order": "none"}, "notes_on_the_results": {"notes": ["The plasma frequency is 4.71 eV in the ab plane and 3.97 along c, with a root mean square of 4.48. On their own k-mesh, these sums have 0.43 states per eV and atom at the Fermi level.", "The resistivity times λ is 11.9 × 10⁻¹⁶ Ω m² in the ab plane and 15.9 along c, with a harmonic mean of 13.0."]}, "run_times": {"this_property": ["r²SCAN single point with band energies, 3 runs (5 atoms, 588 k-points): from 7 s (bands at 112 k-points) to 14 s (bands at 320 k-points) on 4 vCPUs (AMD EPYC), summing to 31 s.", "BoltzTraP2, band interpolation and Boltzmann transport, 2 runs (5 atoms, 4 bands): 6 s (252 irreducible k-points) and 7 s (112 irreducible k-points) on 4 vCPUs (AMD EPYC).", "Together these used 2.9 vCPU-minutes."]}}